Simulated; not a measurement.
{"formula": "Ta3Se2S4", "space_group": "P3m1", "property": "band gap", "method": {"name": "HSE06, without phonons or spin–orbit coupling", "program": "dft", "known_error": "In our tests HSE06 left no gap in two magnets that are measured to have one of about 1 eV or more."}, "notes": ["The calculation keeps the crystal's symmetry, so it could miss a gap that needs orbitals or charges to order, or atoms to pair.", "Spin–orbit coupling, which is left out, can open a gap in a partly filled 4d or 5d shell.", "An atomic sphere holds only a third to three quarters of a 4d or 5d ion's spin.", "The remaining notes are on the crystal's structure and ground state.", "The magnetic orders were compared without spin–orbit coupling, which is strong on Ta, and can change which is lowest."], "caution": "Some of these results are doubtful; see the notes after them.", "structure": {"cell": {"a": 3.367, "c": 19.344}, "sites": [["Ta", "1a", 0, 0, 0], ["Ta", "1a", 0, 0, 0.3548], ["Ta", "1b", "1/3", "2/3", 0.6716], ["Se", "1b", "1/3", "2/3", 0.0876], ["Se", "1b", "1/3", "2/3", 0.9124], ["S", "1a", 0, 0, 0.592], ["S", "1a", 0, 0, 0.7516], ["S", "1b", "1/3", "2/3", 0.275], ["S", "1b", "1/3", "2/3", 0.4345]], "relaxed_in": "r²SCAN+rVV10", "starting_structure": "a calculated one from the Alexandria database"}, "values": {"band_gap_eV": 0.0, "sizes_of_the_largest_moments_within_atomic_spheres_μB": {"Ta": 0.44}}, "ground_state": {"method": "r²SCAN+rVV10", "program": "dft", "energy_above_hull_meV_per_atom": 23, "band_gap_eV": 0.0, "band_gap_with_spin_orbit_eV": 0.0, "magnetic_order": "ferromagnetic", "kind_of_order_is_decided_in_this_method": false}, "notes_on_the_results": {"notes": ["It isn't counted as a half-metal in HSE06: the minority spin has a gap of 0.66 eV, but the Fermi level lies at or beyond its upper edge.", "HSE06's run for the gap ends with other moments than the ground state's: the net moment per formula unit goes from 2.14 to 2.46 μB.", "The remaining notes are on the crystal's structure and ground state.", "The magnetic order is undecided, since the lowest states are too close to rank with confidence. DFT often gives a metal weak moments that the real one lacks, so this one's may not be real."]}, "run_times": {"this_property": ["HSE06 single point with band energies (9 atoms, 144 k-points, bands at 6 k-points, spin-polarised): 2.6 min on 16 vCPUs (AMD EPYC).", "HSE06 single point with band energies (9 atoms, 144 k-points, bands at 6 k-points, spin-polarised): 94 s on 32 vCPUs (AMD EPYC).", "PBEsol+U single point, 4 runs (9 atoms, 25 k-points, spin-polarised): 6 to 11 s each on 4 vCPUs (AMD EPYC), summing to 35 s.", "PBEsol+U search for the lowest filling of the orbitals (9 atoms, 25 k-points, spin-polarised, light settings): 67 s on 4 vCPUs (AMD EPYC).", "Together these used 99 vCPU-minutes."]}}